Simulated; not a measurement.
{"formula": "BaAu2P4", "space_group": "Fddd", "property": "relaxed structure and formation energy", "method": {"name": "r²SCAN", "program": "dft", "known_error": "On compounds other than oxides and halides in our tests, it missed measured formation enthalpies by 0.06 eV per atom and volumes by 1.6% on average. Its competing phases and elements may have used one too. Put on one zero, their energies agreed within 0.13 meV per atom in nine of ten, but about one magnetic run in fifty ended in another state."}, "notes": ["A learned potential took the relaxation's first steps, and DFT finished it. No distortion of lower symmetry was looked for, except any that an order of spins or orbitals brings, so the crystal may be unstable against one.", "The values with spin–orbit coupling rest on a further run, with no atom moved. All the others leave it out.", "The hull is built from a list of measured and predicted phases of these elements, in the same method. Most of those were relaxed by a learned potential and then loosely by DFT, which in a few left the potential's cell as it was.", "In our tests the cohesive energies of 22 transition metals missed by 0.4 eV per atom on average, and a compound carries its elements' errors in proportion.", "The formation energy is relative to bcc Ba, fcc Au and black P (measured enthalpies usually start from red P or else from white P, which lies higher).", "Our list of phases has no other structure of this formula, so none was compared."], "caution": "Some of these results are doubtful; see the notes after them.", "structure": {"origin_choice": 2, "cell": {"a": 6.456, "b": 9.061, "c": 22.313}, "sites": [["Ba", "8a", 0.125, 0.125, 0.125], ["Au", "16g", 0.125, 0.125, 0.2892], ["P", "32h", 0.0638, 0.0116, 0.546]], "relaxed_in": "r²SCAN", "before_relaxation": {"source": "a measured one from the Crystallography Open Database", "space_group": "Fddd", "origin_choice": 2, "cell": {"a": 6.517, "b": 8.867, "c": 21.844}, "sites": [["Ba", "8a", 0.125, 0.125, 0.125], ["Au", "16g", 0.125, 0.125, 0.2881], ["P", "32h", 0.0629, 0.0092, 0.5472]]}}, "values": {"formation_energy_eV_per_atom": -0.585, "energy_above_hull_meV_per_atom": 0, "cohesive_energy_eV_per_atom": 3.79, "band_gap_eV": 0.46, "gap_is_direct": false, "least_direct_gap_eV": 0.86, "density_g_per_cm3": 6.67, "volume_Å3_per_atom": 23.31, "magnetic_order": "none", "formation_energy_with_spin_orbit_eV_per_atom": -0.585, "band_gap_with_spin_orbit_eV": 0.51, "least_direct_gap_with_spin_orbit_eV": 0.89, "dimensions_of_bonding": 3, "is_polar": false, "nearest_neighbours_Å": {"P–P": 2.2, "Au–P": 2.36, "Ba–Au": 3.38}, "neighbours": {"Ba": "6 Au (4 at 3.38 and 2 at 3.66 Å) and 8 P (4 at 3.49 and 4 at 3.94 Å) [4 more P at 4.16 Å]", "Au": "2 P at 2.36 Å (173° apart), 2 Au at 3.29 Å and 3 Ba (2 at 3.38 and 1 at 3.66 Å)", "P": "2 P at 2.20 and 2.22 Å, 1 Au at 2.36 Å and 2 Ba at 3.49 and 3.94 Å"}, "lowest_mixture_of_other_formulas": [{"formula": "Au2P3", "space_group": "C2/m", "share_of_atoms": 0.51, "formation_energy_eV_per_atom": -0.166, "structure_is_from": "the Materials Project"}, {"formula": "BaP3", "space_group": "C2/m", "share_of_atoms": 0.245, "formation_energy_eV_per_atom": -0.837, "structure_is_from": "the Materials Project"}, {"formula": "BaAuP", "space_group": "P6_3/mmc", "share_of_atoms": 0.245, "formation_energy_eV_per_atom": -1.042, "structure_is_from": "the Materials Project"}], "energy_above_that_mixture_meV_per_atom": -40}, "measured": ["Measured at an unlisted temperature: a = 6.517 Å, b = 8.867 Å and c = 21.844 Å (Fulmer et al., Inorganic Chemistry, 2013; COD 4335202). The relaxed volume is 3.4% larger. In the measured cell, the relaxed fractional coordinates put every atom within 0.04 Å of its measured place.", "Measured: volume 22.54 Å³/atom (293 K, diffraction)."], "notes_on_the_results": {"notes": ["With a gap as narrow as this crystal's, r²SCAN can put the wrong valley lowest, as it does in Ge.", "Through its 8 P, Ba shares edges with 4 Ba. That count leaves out Au.", "The relaxed crystal is itself among the listed phases, one from the Materials Project, and the Materials Project or the COD lists a sample in its space group.", "No moments survive from a start with parallel spins.", "The band gap is indirect, from the zone-boundary point k = (0.5, 0.5, 0.5) to a point near k = (0, 0.7, 0). The least direct gap lies at a point near k = (0.7, 0.08, 0). Here k is in the reciprocal axes of the conventional cell.", "In r²SCAN, a gap as narrow as this crystal's is often half the real one, or less."]}, "run_times": {"relaxation_and_ground_state": ["r²SCAN single point, 4 runs (14 atoms): from 12 s (48 k-points) to 21 s (160 k-points) on 4 vCPUs (AMD EPYC), summing to 64 s.", "r²SCAN relaxation (14 atoms, 64 k-points, 8 steps): 11 s on 16 vCPUs (AMD EPYC).", "r²SCAN single point with band energies, 2 runs (14 atoms, 96 k-points): 8 s (bands at 44 k-points) and 15 s (bands at 80 k-points) on 16 vCPUs (AMD EPYC).", "r²SCAN single point with band energies, 3 runs (14 atoms, 96 k-points, bands at 17 k-points): 17 to 18 s each on 4 vCPUs (AMD EPYC), summing to 52 s.", "r²SCAN+SOC single point with band energies (14 atoms, 48 k-points, bands at 11 k-points): 12 s on 16 vCPUs (AMD EPYC).", "Together these used 20 vCPU-minutes."]}}